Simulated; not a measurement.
{"formula": "C17H15NO4S", "space_group": "P-1", "property": "band gap", "method": {"name": "HSE06, without phonons or spin–orbit coupling, but for the values that name the coupling", "program": "dft", "known_error": ""}, "notes": ["Coordinates of k are in the reciprocal axes of the conventional cell."], "values": {"band_gap_eV": 3.77, "gap_type": "indirect, but nearly direct", "valence_top_at": "zone-boundary point k = (0.5, 0, −0.5)", "conduction_bottom_at": "zone-boundary point k = (0.5, −0.5, 0.5)", "least_direct_gap_eV": 3.8, "least_direct_gap_at": "zone-boundary point k = (0.5, −0.5, 0.5)", "band_gap_with_spin_orbit_eV": 3.77}, "structure": {"cell": {"a": 5.734, "b": 8.008, "c": 15.81, "alpha": 101.75, "beta": 89.88, "gamma": 99.86}, "sites": [["C", "2i", 0.0313, 0.1521, 0.4354], ["C", "2i", 0.0371, 0.2811, 0.518], ["C", "2i", 0.0395, 0.3948, 0.8993], ["C", "2i", 0.0632, 0.5339, 0.6698], ["C", "2i", 0.0987, 0.1171, 0.9248], ["C", "2i", 0.1129, 0.9577, 0.1201], ["C", "2i", 0.1513, 0.5727, 0.3587], ["C", "2i", 0.1648, 0.6988, 0.4341], ["C", "2i", 0.1736, 0.2944, 0.9346], ["C", "2i", 0.1703, 0.6825, 0.146], ["C", "2i", 0.185, 0.0567, 0.6918], ["C", "2i", 0.2066, 0.942, 0.6041], ["C", "2i", 0.2521, 0.3886, 0.5475], ["C", "2i", 0.2521, 0.8615, 0.157], ["C", "2i", 0.2657, 0.5144, 0.6227], ["C", "2i", 0.4225, 0.1469, 0.7357], ["C", "2i", 0.4636, 0.9494, 0.209], ["H", "2i", 0.0727, 0.6336, 0.7282], ["H", "2i", 0.0994, 0.5331, 0.9075], ["H", "2i", 0.0809, 0.1552, 0.6843], ["H", "2i", 0.0854, 0.9784, 0.7331], ["H", "2i", 0.2024, 0.0364, 0.9503], ["H", "2i", 0.2728, 0.6031, 0.1728], ["H", "2i", 0.308, 0.5553, 0.322], ["H", "2i", 0.2919, 0.0191, 0.5588], ["H", "2i", 0.3326, 0.7818, 0.4558], ["H", "2i", 0.3216, 0.8478, 0.6079], ["H", "2i", 0.3388, 0.3537, 0.97], ["H", "2i", 0.4061, 0.3726, 0.509], ["H", "2i", 0.4044, 0.2724, 0.7756], ["H", "2i", 0.432, 0.5996, 0.6442], ["H", "2i", 0.4468, 0.823, 0.3122], ["O", "2i", 0.174, 0.1361, 0.1334], ["O", "2i", 0.2154, 0.1243, 0.4004], ["O", "2i", 0.4579, 0.3915, 0.192], ["O", "2i", 0.4374, 0.8129, 0.9344], ["N", "2i", 0.4438, 0.8893, 0.7887], ["S", "2i", 0.4542, 0.2169, 0.1477]], "relaxed_in": "r²SCAN+rVV10", "starting_structure": "a measured one from the Crystallography Open Database"}, "ground_state": {"method": "r²SCAN+rVV10", "program": "dft", "energy_above_hull_meV_per_atom": 228, "band_gap_eV": 2.85, "magnetic_order": "none"}, "notes_on_the_results": {"notes": ["Spin–orbit coupling doesn't change the gap in r²SCAN on this structure, and so is taken not to change HSE06's.", "The remaining notes are on the crystal's structure and ground state.", "Its volume ends 8% smaller than in the measured structure from which it began. The calculation leaves out thermal and zero-point expansion."]}, "run_times": {"this_property": ["HSE06 single point with band energies (76 atoms, 18 k-points, bands at 6 k-points): 72 s on 32 vCPUs (Intel Xeon).", "r²SCAN single point, 2 runs (76 atoms): 12 s (18 k-points) and 23 s (64 k-points) on 16 vCPUs (AMD EPYC).", "r²SCAN single point with band energies, 2 runs (76 atoms, 18 k-points): 18 s (bands at 52 k-points) and 45 s (bands at 70 k-points) on 16 vCPUs.", "r²SCAN+SOC single point with band energies (76 atoms, 18 k-points, with a search for the band edges over many further k-points): 58 s on 16 vCPUs (Intel Xeon).", "Together these used 80 vCPU-minutes.", "Of these, the runs added for a study of the band edges with spin–orbit coupling (methods run: r²SCAN, r²SCAN+SOC) used 42 vCPU-minutes.", "A calculation may also rest on runs that weren't added for it."]}}